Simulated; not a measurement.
{"series": "Water molecules in amorphous InGaZnO₄", "what_changes": "the site", "about": "These values are gathered from the members' own records, and the series may have further members that aren't given here. A pair of members is compared in the methods that have both. The methods disagree on it if two put it in opposite orders, each by more than any stated margin, and it's otherwise too close to tell if one is within that margin. Signs are counted likewise. A percentage is null where the mean size is within the margin. Agreement between methods doesn't show that they're right.", "quantities": [{"quantity": "the formation energy at charge 0, as two hydroxyls, in eV", "methods_and_checks": ["Plane-wave PAW DFT in our DFT code, in periodic amorphous cells of about 72 metal atoms that a learned potential quenched and r²SCAN relaxed. r²SCAN found the structures, and the hybrids are single points there. DD-PBE0 has 1/ε∞ of exact exchange, and HISS is a double range-separated hybrid. Each site is an O that was chosen beside its cell's widest void. \"HSE06, relaxed\" is no single point, but has each structure converged again in HSE06. At each charge DFT relaxed starting structures about the site. Where a first round of those gave a form of the wanted sort, with an even number of electrons, a learned potential proposed more. The lowest form of that sort was taken, which needn't be the lowest in the cell. Where hops were searched, it then settled, step by step, into any lower minimum that it reaches with its charge kept, either over less than 0.2 eV or, if that minimum is no hop away, by a way no higher than its lowest hop. The film wasn't annealed about it. Only the neutral molecule was searched, whole or split into two hydroxyls. For those, each H in turn was also tried on every O within 6 Å of the chosen one, so they needn't be neighbours. The first starts lay within about 3.5 Å of the chosen O, and were followed wherever they relaxed to. No dispersion correction was added, which would lower a molecule's energy in the film. Its turning and rattling are treated as harmonic vibrations, which is crude in a wide void. A formation energy counts from the free molecule at rest. A site that has no such form, as one that traps nothing, has no value. At 30 sites of ten such defects in three compositions, r²SCAN's search was repeated with up to twice the starts and other random shakes. Of their 55 forms, 51 kept their energy within 0.05 eV. The other four differed by 0.3 to 0.5 eV (20 to 35% of r²SCAN's mean gap), two each way, so a search can miss a lower form. In cells four times as large, relaxed again in r²SCAN at the lower cutoff and with no new search, 55 formation energies moved by 0.13 eV, and 39 levels by 0.12 (root mean squares; both about 9% of that gap). Those of charged added O, of two holes and of two trapped electrons moved by up to 0.5. At the same structures, 16 r²SCAN levels differed in VASP by 0.04 eV, and 47 formation energies by 0.08 (root mean squares; 3 and 6% of that gap). No energy or level of this defect in an amorphous film was compared with a measurement, so those and their trends with composition are unchecked. In crystals, the enthalpies of making Zn(OH)₂, GaOOH and In(OH)₃ from their metals' oxides and water vapour were compared with measured ones, at 298 K and with r²SCAN's harmonic modes. HSE06's were 20% off (0.14 eV for each H₂O; a root mean square), within our bar of 0.2 eV, DD-PBE0's 19%, HISS's 18% and r²SCAN's 6%. HSE06's changes between metals were off by 97% of the measured changes (0.2 eV), which misses our bar of 50%, mostly as it binds GaOOH's water too weakly. The other hybrids' were about as far off, and r²SCAN's by 25%."], "members": [{"member": "cell 1, site 133", "r²SCAN": -1.14, "HSE06": -0.81, "DD-PBE0": -0.82, "HISS": -0.85, "HSE06, relaxed": -0.83}, {"member": "cell 2, site 86", "r²SCAN": -1.18, "HSE06": -0.86, "DD-PBE0": -0.91, "HISS": -1.07, "HSE06, relaxed": -0.84}, {"member": "cell 3, site 118", "note": "Its defect led to a lower form of the cell.", "r²SCAN": -1.5, "HSE06": -1.31, "DD-PBE0": -1.4, "HISS": -1.7, "HSE06, relaxed": -1.31}, {"member": "cell 4, site 75", "r²SCAN": -1.47, "HSE06": -1.17, "DD-PBE0": -1.2, "HISS": -1.31, "HSE06, relaxed": -1.17}, {"member": "cell 5, site 86", "r²SCAN": -1.07, "HSE06": -0.66, "DD-PBE0": -0.67, "HISS": -0.64, "HSE06, relaxed": -0.67}, {"member": "cell 6, site 111", "r²SCAN": -1.06, "HSE06": -0.79, "DD-PBE0": -0.83, "HISS": -0.97, "HSE06, relaxed": -0.79}, {"member": "cell 7, site 95", "note": "Its defect led to a lower form of the cell.", "r²SCAN": -0.6, "HSE06": -0.28, "DD-PBE0": -0.34, "HISS": -0.49, "HSE06, relaxed": -0.27}, {"member": "cell 8, site 85", "r²SCAN": -1.07, "HSE06": -0.73, "DD-PBE0": -0.77, "HISS": -0.85, "HSE06, relaxed": -0.74}], "agreement": {"margin": 0.05, "all methods": {"on_each_member's_sign": {"agree": 8, "disagree": 0}, "on_each_pair's_order": {"agree": 20, "disagree": 1, "too_close_to_tell": 7}}, "HSE06 against r²SCAN": {"on_each_member's_sign": {"agree": 8, "disagree": 0}, "on_each_pair's_order": {"agree": 22, "disagree": 0, "too_close_to_tell": 6}, "mean_difference": 0.31, "mean_absolute_difference_as_percent_of_the_mean_size": 27.3, "mean_absolute_difference_in_changes_between_members_as_percent_of_their_mean_size": 22.6}, "DD-PBE0 against r²SCAN": {"on_each_member's_sign": {"agree": 8, "disagree": 0}, "on_each_pair's_order": {"agree": 21, "disagree": 0, "too_close_to_tell": 7}, "mean_difference": 0.269, "mean_absolute_difference_as_percent_of_the_mean_size": 23.7, "mean_absolute_difference_in_changes_between_members_as_percent_of_their_mean_size": 30.5}, "HISS against r²SCAN": {"on_each_member's_sign": {"agree": 8, "disagree": 0}, "on_each_pair's_order": {"agree": 21, "disagree": 1, "too_close_to_tell": 6}, "mean_difference": 0.151, "mean_absolute_difference_as_percent_of_the_mean_size": 17.7, "mean_absolute_difference_in_changes_between_members_as_percent_of_their_mean_size": 66.2}, "HSE06, relaxed against r²SCAN": {"on_each_member's_sign": {"agree": 8, "disagree": 0}, "on_each_pair's_order": {"agree": 21, "disagree": 0, "too_close_to_tell": 7}, "mean_difference": 0.309, "mean_absolute_difference_as_percent_of_the_mean_size": 27.2, "mean_absolute_difference_in_changes_between_members_as_percent_of_their_mean_size": 22.1}}}, {"quantity": "the formation energy at charge 0, as a whole molecule, in eV", "methods_and_checks": ["Plane-wave PAW DFT in our DFT code, in periodic amorphous cells of about 72 metal atoms that a learned potential quenched and r²SCAN relaxed. r²SCAN found the structures, and the hybrids are single points there. DD-PBE0 has 1/ε∞ of exact exchange, and HISS is a double range-separated hybrid. Each site is an O that was chosen beside its cell's widest void. \"HSE06, relaxed\" is no single point, but has each structure converged again in HSE06. At each charge DFT relaxed starting structures about the site. Where a first round of those gave a form of the wanted sort, with an even number of electrons, a learned potential proposed more. The lowest form of that sort was taken, which needn't be the lowest in the cell. Where hops were searched, it then settled, step by step, into any lower minimum that it reaches with its charge kept, either over less than 0.2 eV or, if that minimum is no hop away, by a way no higher than its lowest hop. The film wasn't annealed about it. Only the neutral molecule was searched, whole or split into two hydroxyls. For those, each H in turn was also tried on every O within 6 Å of the chosen one, so they needn't be neighbours. The first starts lay within about 3.5 Å of the chosen O, and were followed wherever they relaxed to. No dispersion correction was added, which would lower a molecule's energy in the film. Its turning and rattling are treated as harmonic vibrations, which is crude in a wide void. A formation energy counts from the free molecule at rest. A site that has no such form, as one that traps nothing, has no value. At 30 sites of ten such defects in three compositions, r²SCAN's search was repeated with up to twice the starts and other random shakes. Of their 55 forms, 51 kept their energy within 0.05 eV. The other four differed by 0.3 to 0.5 eV (20 to 35% of r²SCAN's mean gap), two each way, so a search can miss a lower form. In cells four times as large, relaxed again in r²SCAN at the lower cutoff and with no new search, 55 formation energies moved by 0.13 eV, and 39 levels by 0.12 (root mean squares; both about 9% of that gap). Those of charged added O, of two holes and of two trapped electrons moved by up to 0.5. At the same structures, 16 r²SCAN levels differed in VASP by 0.04 eV, and 47 formation energies by 0.08 (root mean squares; 3 and 6% of that gap). No energy or level of this defect in an amorphous film was compared with a measurement, so those and their trends with composition are unchecked. In crystals, the enthalpies of making Zn(OH)₂, GaOOH and In(OH)₃ from their metals' oxides and water vapour were compared with measured ones, at 298 K and with r²SCAN's harmonic modes. HSE06's were 20% off (0.14 eV for each H₂O; a root mean square), within our bar of 0.2 eV, DD-PBE0's 19%, HISS's 18% and r²SCAN's 6%. HSE06's changes between metals were off by 97% of the measured changes (0.2 eV), which misses our bar of 50%, mostly as it binds GaOOH's water too weakly. The other hybrids' were about as far off, and r²SCAN's by 25%."], "members": [{"member": "cell 1, site 133", "r²SCAN": -0.92, "HSE06": -0.64, "DD-PBE0": -0.65, "HISS": -0.7, "HSE06, relaxed": -0.64}, {"member": "cell 2, site 86", "r²SCAN": -0.78, "HSE06": -0.38, "DD-PBE0": -0.38, "HISS": -0.3, "HSE06, relaxed": -0.39}, {"member": "cell 3, site 118", "note": "Its defect led to a lower form of the cell.", "r²SCAN": -0.94, "HSE06": -0.69, "DD-PBE0": -0.74, "HISS": -0.87, "HSE06, relaxed": -0.69}, {"member": "cell 4, site 75", "r²SCAN": -1.08, "HSE06": -0.8, "DD-PBE0": -0.82, "HISS": -0.92, "HSE06, relaxed": -0.79}, {"member": "cell 5, site 86", "r²SCAN": -0.83, "HSE06": -0.46, "DD-PBE0": -0.49, "HISS": -0.58, "HSE06, relaxed": -0.46}, {"member": "cell 6, site 111", "r²SCAN": -0.64, "HSE06": -0.33, "DD-PBE0": -0.36, "HISS": -0.43, "HSE06, relaxed": -0.34}, {"member": "cell 7, site 95", "note": "Its defect led to a lower form of the cell.", "r²SCAN": -0.42, "HSE06": -0.1, "DD-PBE0": -0.13, "HISS": -0.22, "HSE06, relaxed": -0.1}, {"member": "cell 8, site 85", "r²SCAN": -0.87, "HSE06": -0.53, "DD-PBE0": -0.56, "HISS": -0.64, "HSE06, relaxed": -0.53}], "agreement": {"margin": 0.05, "all methods": {"on_each_member's_sign": {"agree": 8, "disagree": 0}, "on_each_pair's_order": {"agree": 22, "disagree": 1, "too_close_to_tell": 5}}, "HSE06 against r²SCAN": {"on_each_member's_sign": {"agree": 8, "disagree": 0}, "on_each_pair's_order": {"agree": 23, "disagree": 0, "too_close_to_tell": 5}, "mean_difference": 0.319, "mean_absolute_difference_as_percent_of_the_mean_size": 39.4, "mean_absolute_difference_in_changes_between_members_as_percent_of_their_mean_size": 25.7}, "DD-PBE0 against r²SCAN": {"on_each_member's_sign": {"agree": 8, "disagree": 0}, "on_each_pair's_order": {"agree": 23, "disagree": 0, "too_close_to_tell": 5}, "mean_difference": 0.294, "mean_absolute_difference_as_percent_of_the_mean_size": 36.3, "mean_absolute_difference_in_changes_between_members_as_percent_of_their_mean_size": 29.3}, "HISS against r²SCAN": {"on_each_member's_sign": {"agree": 8, "disagree": 0}, "on_each_pair's_order": {"agree": 22, "disagree": 1, "too_close_to_tell": 5}, "mean_difference": 0.228, "mean_absolute_difference_as_percent_of_the_mean_size": 28.1, "mean_absolute_difference_in_changes_between_members_as_percent_of_their_mean_size": 52.0}, "HSE06, relaxed against r²SCAN": {"on_each_member's_sign": {"agree": 8, "disagree": 0}, "on_each_pair's_order": {"agree": 23, "disagree": 0, "too_close_to_tell": 5}, "mean_difference": 0.318, "mean_absolute_difference_as_percent_of_the_mean_size": 39.2, "mean_absolute_difference_in_changes_between_members_as_percent_of_their_mean_size": 24.3}}}, {"quantity": "the energy of the lowest two hydroxyls over the lowest whole molecule's, in eV", "methods_and_checks": ["Plane-wave PAW DFT in our DFT code, in periodic amorphous cells of about 72 metal atoms that a learned potential quenched and r²SCAN relaxed. r²SCAN found the structures, and the hybrids are single points there. DD-PBE0 has 1/ε∞ of exact exchange, and HISS is a double range-separated hybrid. Each site is an O that was chosen beside its cell's widest void. \"HSE06, relaxed\" is no single point, but has each structure converged again in HSE06. At each charge DFT relaxed starting structures about the site. Where a first round of those gave a form of the wanted sort, with an even number of electrons, a learned potential proposed more. The lowest form of that sort was taken, which needn't be the lowest in the cell. Where hops were searched, it then settled, step by step, into any lower minimum that it reaches with its charge kept, either over less than 0.2 eV or, if that minimum is no hop away, by a way no higher than its lowest hop. The film wasn't annealed about it. Only the neutral molecule was searched, whole or split into two hydroxyls. For those, each H in turn was also tried on every O within 6 Å of the chosen one, so they needn't be neighbours. The first starts lay within about 3.5 Å of the chosen O, and were followed wherever they relaxed to. No dispersion correction was added, which would lower a molecule's energy in the film. Its turning and rattling are treated as harmonic vibrations, which is crude in a wide void. A formation energy counts from the free molecule at rest. A site that has no such form, as one that traps nothing, has no value. At 30 sites of ten such defects in three compositions, r²SCAN's search was repeated with up to twice the starts and other random shakes. Of their 55 forms, 51 kept their energy within 0.05 eV. The other four differed by 0.3 to 0.5 eV (20 to 35% of r²SCAN's mean gap), two each way, so a search can miss a lower form. In cells four times as large, relaxed again in r²SCAN at the lower cutoff and with no new search, 55 formation energies moved by 0.13 eV, and 39 levels by 0.12 (root mean squares; both about 9% of that gap). Those of charged added O, of two holes and of two trapped electrons moved by up to 0.5. At the same structures, 16 r²SCAN levels differed in VASP by 0.04 eV, and 47 formation energies by 0.08 (root mean squares; 3 and 6% of that gap). No energy or level of this defect in an amorphous film was compared with a measurement, so those and their trends with composition are unchecked. In crystals, the enthalpies of making Zn(OH)₂, GaOOH and In(OH)₃ from their metals' oxides and water vapour were compared with measured ones, at 298 K and with r²SCAN's harmonic modes. HSE06's were 20% off (0.14 eV for each H₂O; a root mean square), within our bar of 0.2 eV, DD-PBE0's 19%, HISS's 18% and r²SCAN's 6%. HSE06's changes between metals were off by 97% of the measured changes (0.2 eV), which misses our bar of 50%, mostly as it binds GaOOH's water too weakly. The other hybrids' were about as far off, and r²SCAN's by 25%."], "members": [{"member": "cell 1, site 133", "r²SCAN": -0.22, "HSE06": -0.17, "DD-PBE0": -0.17, "HISS": -0.15, "HSE06, relaxed": -0.19}, {"member": "cell 2, site 86", "r²SCAN": -0.39, "HSE06": -0.47, "DD-PBE0": -0.53, "HISS": -0.77, "HSE06, relaxed": -0.45}, {"member": "cell 3, site 118", "note": "Its defect led to a lower form of the cell.", "r²SCAN": -0.57, "HSE06": -0.62, "DD-PBE0": -0.66, "HISS": -0.83, "HSE06, relaxed": -0.62}, {"member": "cell 4, site 75", "r²SCAN": -0.4, "HSE06": -0.37, "DD-PBE0": -0.38, "HISS": -0.39, "HSE06, relaxed": -0.37}, {"member": "cell 5, site 86", "r²SCAN": -0.25, "HSE06": -0.2, "DD-PBE0": -0.18, "HISS": -0.06, "HSE06, relaxed": -0.21}, {"member": "cell 6, site 111", "r²SCAN": -0.41, "HSE06": -0.46, "DD-PBE0": -0.47, "HISS": -0.53, "HSE06, relaxed": -0.45}, {"member": "cell 7, site 95", "note": "Its defect led to a lower form of the cell.", "r²SCAN": -0.18, "HSE06": -0.18, "DD-PBE0": -0.2, "HISS": -0.27, "HSE06, relaxed": -0.17}, {"member": "cell 8, site 85", "r²SCAN": -0.2, "HSE06": -0.21, "DD-PBE0": -0.21, "HISS": -0.21, "HSE06, relaxed": -0.21}], "agreement": {"margin": 0.05, "all methods": {"on_each_member's_sign": {"agree": 8, "disagree": 0}, "on_each_pair's_order": {"agree": 19, "disagree": 1, "too_close_to_tell": 8}}, "HSE06 against r²SCAN": {"on_each_member's_sign": {"agree": 8, "disagree": 0}, "on_each_pair's_order": {"agree": 19, "disagree": 0, "too_close_to_tell": 9}, "mean_difference": -0.0075, "mean_absolute_difference_as_percent_of_the_mean_size": 12.2, "mean_absolute_difference_in_changes_between_members_as_percent_of_their_mean_size": 37.2}, "DD-PBE0 against r²SCAN": {"on_each_member's_sign": {"agree": 8, "disagree": 0}, "on_each_pair's_order": {"agree": 19, "disagree": 0, "too_close_to_tell": 9}, "mean_difference": -0.0225, "mean_absolute_difference_as_percent_of_the_mean_size": 17.6, "mean_absolute_difference_in_changes_between_members_as_percent_of_their_mean_size": 54.3}, "HISS against r²SCAN": {"on_each_member's_sign": {"agree": 8, "disagree": 0}, "on_each_pair's_order": {"agree": 19, "disagree": 1, "too_close_to_tell": 8}, "mean_difference": -0.0738, "mean_absolute_difference_as_percent_of_the_mean_size": 43.1, "mean_absolute_difference_in_changes_between_members_as_percent_of_their_mean_size": 137.0}, "HSE06, relaxed against r²SCAN": {"on_each_member's_sign": {"agree": 8, "disagree": 0}, "on_each_pair's_order": {"agree": 19, "disagree": 0, "too_close_to_tell": 9}, "mean_difference": -0.00625, "mean_absolute_difference_as_percent_of_the_mean_size": 10.3, "mean_absolute_difference_in_changes_between_members_as_percent_of_their_mean_size": 29.8}}}]}